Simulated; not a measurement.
{"formula": "C7H4S3", "space_group": "C2/c", "property": "band gap under pressure", "method": {"name": "r²SCAN+rVV10, from cells of slightly less and more volume with the shape and atoms relaxed, at 0 K", "program": "dft", "known_error": "In our tests of r²SCAN on nine mostly stiff crystals without moments, the gap's dE/d ln V was on average 1.0 eV from the measured one and its dE/dP 7 meV per GPa, though a soft crystal's error per GPa can be many times that."}, "notes": ["Its molecules, chains or layers are only weakly bound to one another, so the modulus, and any slope per GPa, is rough."], "caution": "The crystal's structure or ground state is in some doubt; see the notes after the results.", "values": {"gap_slope_with_pressure_meV_per_GPa": -105, "gap_slope_with_log_volume_eV": 1.32, "least_direct_gap_slope_with_log_volume_eV": 1.42, "hydrostatic_bulk_modulus_GPa": 12.6}, "structure": {"cell": {"a": 13.361, "b": 7.395, "c": 15.032, "beta": 104.99}, "sites": [["C", "8f", 0.0036, 0.2037, 0.1202], ["C", "8f", 0.0043, 0.2708, 0.0344], ["C", "8f", 0.0762, 0.0901, 0.3686], ["C", "8f", 0.077, 0.2246, 0.5413], ["C", "8f", 0.1556, 0.0422, 0.4433], ["C", "8f", 0.1567, 0.1082, 0.5309], ["C", "8f", 0.2343, 0.0593, 0.613], ["H", "8f", 0.0659, 0.2413, 0.1793], ["H", "8f", 0.0669, 0.3565, 0.0255], ["H", "8f", 0.0758, 0.038, 0.3012], ["H", "8f", 0.2173, 0.048, 0.9365], ["S", "8f", 0.0849, 0.3085, 0.6513], ["S", "8f", 0.1668, 0.4177, 0.8766], ["S", "8f", 0.2176, 0.163, 0.711]], "relaxed_in": "r²SCAN+rVV10", "starting_structure": "a measured one from the Crystallography Open Database"}, "ground_state": {"method": "r²SCAN+rVV10", "program": "dft", "energy_above_hull_meV_per_atom": 172, "band_gap_eV": 1.82, "magnetic_order": "none"}, "notes_on_the_results": {"notes": ["With 2% less and more volume (steps of 0.02 in ln V), and the shape and atoms relaxed, the pressure changes by +0.27 and −0.23 GPa, which is a bulk modulus of 12.6 GPa. Each 1% of volume changes a by 0.18%, b by 0.53% and c by 0.29%, and the angles too.", "The r²SCAN+rVV10 gap changes by −27 meV when squeezed and by +26 meV when stretched, so dE/d ln V is 1.32 eV and dE/dP is −104.6 meV per GPa.", "The least direct gap changes by −29 meV when squeezed and by +28 meV when stretched, so its dE/d ln V is 1.42 eV and its dE/dP is −112.6 meV per GPa.", "The remaining notes are on the crystal's structure and ground state.", "In our tests on crystals of molecules, so narrow a gap in r²SCAN+rVV10 was typically 25 to 40% narrower than HSE06's, which may itself be too narrow."]}, "run_times": {"this_property": ["r²SCAN+rVV10 relaxation in a fixed cell, 7 runs (56 atoms, 64 k-points): from 32 s (1 step) to 1.7 min (8 steps) on 16 vCPUs (Intel Xeon), summing to 8.5 min.", "r²SCAN+rVV10 single point with band energies, 3 runs (56 atoms, 15 k-points, bands at 30 k-points): 17 to 21 s each on 16 vCPUs (Intel Xeon), summing to 56 s.", "Together these used 2.5 vCPU-hours."]}}